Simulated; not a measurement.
{"formula": "Sr4Nb3VO12", "space_group": "Im-3m", "property": "band gap", "method": {"name": "HSE06, without phonons or spin–orbit coupling", "program": "dft", "known_error": "In our tests HSE06 left no gap in two magnets that are measured to have one of about 1 eV or more."}, "notes": ["The calculation keeps the crystal's symmetry, so it could miss a gap that needs orbitals or charges to order, or atoms to pair.", "The remaining notes are on the crystal's structure and ground state.", "r²SCAN+U can choose the wrong magnetic order, or give one to a crystal that really has none."], "caution": "The crystal's structure or ground state is in some doubt; see the notes after the results.", "structure": {"cell": {"a": 8.025}, "sites": [["Sr", "8c", 0.25, 0.25, 0.25], ["Nb", "6b", 0, 0.5, 0.5], ["V", "2a", 0, 0, 0], ["O", "12d", 0.25, 0, 0.5], ["O", "12e", 0.2548, 0, 0]], "relaxed_in": "r²SCAN+U (U = 1 eV on V)", "starting_structure": "a calculated one from the Alexandria database"}, "values": {"band_gap_eV": 0.0, "sizes_of_the_largest_moments_within_atomic_spheres_μB": {"V": 1.86}}, "ground_state": {"method": "r²SCAN+U", "program": "dft", "energy_above_hull_meV_per_atom": 0, "band_gap_eV": 0.0, "magnetic_order": "antiferromagnetic", "kind_of_order_is_decided_in_this_method": false}, "notes_on_the_results": {"notes": ["The remaining notes are on the crystal's structure and ground state.", "The magnetic order is undecided, since the lowest states are too close to rank with confidence.", "The V ions lie on a symmetry axis and, by a rough count from the net moment, may have their d level partly filled. Uniform strains that split it led to no clearly lower state, but no run started from a Jahn–Teller distortion that alternates from ion to ion. So r²SCAN+U could have missed a gap that needs such a distortion, or an order of the orbitals or charges.", "The crystal comes out as a metal with its U, which suits insulators: a U favours moments, and an order of charges or orbitals that would open a gap can be missed."]}, "run_times": {"this_property": ["HSE06 single point with band energies, 2 runs (40 atoms, 32 k-points, bands at 1 k-point, spin-polarised): 48 s to 2.4 min each on 32 vCPUs (AMD EPYC).", "PBEsol+U single point, 2 runs (40 atoms, 2×2×2 k-mesh, spin-polarised): 17 to 19 s each on 4 vCPUs.", "PBEsol+U search for the lowest filling of the orbitals (40 atoms, 2×2×2 k-mesh, spin-polarised, light settings): 5.2 min on 16 vCPUs (AMD EPYC).", "Together these used 3.1 vCPU-hours."]}}